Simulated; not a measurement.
{"formula": "LaZn9Al2", "space_group": "I4_1/amd", "property": "orbital make-up of the electronic states", "method": {"name": "r²SCAN, with Löwdin's projections of the states", "program": "our DFT code", "known_error": "In our tests on 61 crystals, our DFT code and VASP agreed within 0.05 eV on a centre and 1 point on a share nine times in ten, but another choice of orbitals often changes a share by 10 to 60% of itself, and typically moves a centre by 0.1 eV, or by 0.3 for an early metal's d and 0.7 for a metal's p."}, "notes": ["Our DFT code projects the states on free atoms' orbitals, made orthogonal by Löwdin's method, and our own script averages over energy, so counts and shares are approximate.", "A shell's centre is the mean energy of the middle 80% of its filled states, over all its element's atoms, and its marks are the means around their 10% and 90% points. Its count includes its share of the bonds, so a formally empty shell has one too.", "In our tests against measurement (in arXiv:1505.05245 and arXiv:2007.11150), r²SCAN put the d states of Zn and Cd 1.6 to 3.2 eV too high.", "Energies are from the Fermi level, and states are counted down to −12 eV, or −17 for La 5d, Zn 3d and Al 3p. A shell may have gaps between its marks, so its centre is a mean and needn't be a level. Weight in a distant band can pull a mark far out, and the centre too.", "Densities of states are of both spins, and are converged to about 5%, except beside narrow peaks and in dips. Those at the Fermi level are averaged over about 0.1 eV, so beside a steep edge they take in its tail.", "The d shell of La is wide enough to take in part of the neighbours' states, so its weight in the filled states and at the Fermi level can be too high.", "The f shell of La is empty in the free atom, so its count is mixed in from other states, and its weight in the filled states and at the Fermi level depends much on the projection."], "caution": "Some of these results are doubtful; see the notes after them.", "values": {"filled_shells": {"La 5d": {"electrons_per_atom": 3.0, "centre_eV": -2.66, "lower_mark_eV": -7.0, "upper_mark_eV": -0.5}, "La 4f": {"electrons_per_atom": 0.2, "centre_eV": -1.45, "lower_mark_eV": -5.2, "upper_mark_eV": -0.2}, "Zn 3d": {"electrons_per_atom": 10.0, "centre_eV": -8.04, "lower_mark_eV": -8.6, "upper_mark_eV": -7.5}, "Al 3p": {"electrons_per_atom": 3.4, "centre_eV": -4.05, "lower_mark_eV": -8.5, "upper_mark_eV": -1.2}}, "states_at_the_fermi_level_per_eV_per_atom": 0.21, "mean_states_per_eV_per_atom_in_ranges_from_the_fermi_level": {"−1.5 to 0 eV": 0.24, "−0.3 to 0 eV": 0.23, "0 to 0.3 eV": 0.24, "0 to 1.5 eV": 0.37}, "shares_at_the_fermi_level_percent": {"La 5d": 16, "Al 3p": 15, "La 4f": 5, "Zn 3d": 3, "the rest": 61}, "states_at_the_fermi_level_per_eV_per_atom_of_its_element": {"La 5d": 0.41, "La 4f": 0.14, "Zn 3d": 0.007, "Al 3p": 0.2}}, "structure": {"origin_choice": 2, "cell": {"a": 10.539, "c": 7.005}, "sites": [["La", "4a", 0, 0.75, 0.125], ["Zn", "4b", 0, 0.25, 0.375], ["Zn", "32i", 0.1225, 0.0432, 0.176], ["Al", "8d", 0, 0, 0.5]], "relaxed_in": "r²SCAN", "starting_structure": "a calculated one from the Alexandria database"}, "ground_state": {"method": "r²SCAN", "program": "our DFT code", "energy_above_hull_meV_per_atom": 30, "magnetic_order": "none"}, "notes_on_the_results": {"notes": ["Within 1.5 eV of the Fermi level the density of states, per eV and atom and averaged over about 0.1 eV, is highest (0.56) at the upper end of that range. Within 1.5 eV of the Fermi level it is lowest (0.18) at −0.90 eV.", "The rest of the states lies in shells that aren't named, such as most elements' outer s, or in no orbital, as between the atoms. At the Fermi level it is so large that the named shells are a poor description. Most metals' empty p shells aren't projected on, so their neighbours' counts and shares take in part of that weight."]}, "run_times": {"this_property": ["Our DFT code, r²SCAN single point with density of states (24 atoms, 6×6×6 k-mesh, 11×11×11 k-mesh for the density of states): 97 s on 16 vCPUs (Intel Xeon)."]}}